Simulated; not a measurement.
{"formula": "(H3O)ReO4", "space_group": "P-1", "property": "refractive index and optical absorption", "method": {"name": "r²SCAN+rVV10 by independent particles, moved to HSE06's gap, without excitons, local fields, phonons or spin–orbit coupling", "program": "dft", "known_error": "In our tests on three crystals of molecules or rare-gas atoms the refractive index was 6 to 9% too high, partly because their relaxed cells are denser than the measured ones."}, "notes": ["If p, d or f levels of Re form a band edge, spin–orbit coupling mixes them, which can brighten a weak or forbidden transition, though not one that parity forbids, and can shrink the spread between polarisations.", "The onsets rest on HSE06's gap, which is too narrow in such crystals, and leave out excitons, which lower a real edge and so take back much of that error, or reverse it. In our two tests, that gap lay 0.3 and 0.4 eV above the measured edge of absorption.", "Coordinates of k are in the reciprocal axes of the conventional cell.", "The remaining notes are on the crystal's structure and ground state.", "In a crystal of molecules, the gap in r²SCAN+rVV10 was typically 35 to 45% narrower than by G₀W₀ in our tests."], "structure": {"cell": {"a": 5.743, "b": 6.097, "c": 6.968, "alpha": 63.88, "beta": 67.56, "gamma": 87.87}, "sites": [["Re", "2i", 0.1354, 0.3819, 0.2463], ["O", "2i", 0.1539, 0.5695, 0.5956], ["O", "2i", 0.09, 0.2546, 0.0811], ["O", "2i", 0.2587, 0.1754, 0.4353], ["O", "2i", 0.3413, 0.6621, 0.065], ["O", "2i", 0.3654, 0.1091, 0.7812], ["H", "2i", 0.2611, 0.1866, 0.8801], ["H", "2i", 0.3165, 0.1407, 0.6477], ["H", "2i", 0.3473, 0.9258, 0.8861]], "relaxed_in": "r²SCAN+rVV10", "starting_structure": "a calculated one from the Alexandria database"}, "values": {"refractive_index_at_long_wavelengths": 1.86, "electronic_permittivity": 3.46, "refractive_index_at_589_nm": 1.9, "refractive_index_at_589_nm_by_polarisation": {"at 37° from a": 1.87, "at 39° from b": 1.91, "at 22° from c": 1.93}, "birefringence_at_long_wavelengths": 0.052, "birefringence_at_589_nm": 0.055, "abbe_number": 30, "onset_of_direct_absorption_at_1_per_μm_eV": 5.63, "onset_above_band_gap_eV": 0.04, "onset_of_direct_absorption_at_10_per_μm_eV": 5.75, "direct_absorption_at_589_nm_per_μm": 0, "efficiency_of_an_ideal_solar_cell_0.5_μm_thick_by_direct_absorption_percent": 0.0}, "ground_state": {"method": "r²SCAN+rVV10", "program": "dft", "energy_above_hull_meV_per_atom": 0, "magnetic_order": "none"}, "notes_on_the_results": {"notes": ["Every transition is moved up by 1.09 eV, which makes the least direct gap 5.62 eV, as in HSE06. The band gap in HSE06 is 5.59 eV, and without phonons nothing is absorbed between the two.", "The transition across r²SCAN+rVV10's least direct gap, at a point near k = (0.04, 0.05, −0.33), is weak: its Kane energy 2|p|²/m is 0.19 eV, as a mean over polarisations. The first transition at that point whose mean Kane energy is 1 eV or more lies 0.25 eV higher.", "Some polarisation reaches 1 per μm at 5.62 eV, and at 5.71 eV all of them do, a spread of 0.09 eV. The first polarisation lies at 39° from a and the last at 19° from b, 75° apart.", "Up to 13 eV, the mean ε₂, smoothed by 0.1 eV, has peaks of 9.8 at 6.1 eV, 4.6 at 10.1 eV and 3.2 at 11.8 eV."]}, "run_times": {"this_property": ["HSE06 single point with band energies (18 atoms, 36 k-points, bands at 8 k-points): 17 s on 16 vCPUs (Intel Xeon).", "r²SCAN+rVV10 single point with independent-particle optics (18 atoms, 96 k-points, 48-point k-mesh for the optics, 105 bands, k·p interpolation between the k-points): 28 s on 16 vCPUs (Intel Xeon).", "r²SCAN+rVV10 single point with independent-particle optics (18 atoms, 96 k-points, 1 k-point for the optics, 42 empty bands): 17 s on 16 vCPUs (Intel Xeon).", "Together these used 17 vCPU-minutes."]}}